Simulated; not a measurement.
{"formula": "Sn4GeS6", "space_group": "Cc", "property": "orbital make-up of the electronic states", "method": {"name": "r²SCAN+rVV10, with Löwdin's projections of the states", "program": "our DFT code", "known_error": "In our tests on 61 crystals, our DFT code and VASP agreed within 0.05 eV on a centre and 1 point on a share nine times in ten, but another choice of orbitals often changes a share by 10 to 60% of itself, and typically moves a centre by 0.1 eV, or by 0.3 for an early metal's d and 0.7 for a metal's p."}, "notes": ["Our DFT code projects the states on free atoms' orbitals, made orthogonal by Löwdin's method, and our own script averages over energy, so counts and shares are approximate.", "A shell's centre is the mean energy of the middle 80% of its filled states, over all its element's atoms, and its marks are the means around their 10% and 90% points. Its count includes its share of the bonds, so a formally empty shell has one too.", "Energies are from the valence-band top, and states are counted down to −17 eV. A shell may have gaps between its marks, so its centre is a mean and needn't be a level. Weight in a distant band can pull a mark far out, and the centre too.", "The shares of the highest filled and the lowest empty state are means over any states that are degenerate with them. Those within 0.3 eV can differ, since a flatter band nearby can outweigh that state.", "The rest of the states lies in shells that aren't named, such as most elements' outer s, or in no orbital, as between the atoms.", "These states are calculated without spin–orbit coupling, which would split Sn 5p.", "The remaining notes are on the crystal's structure and ground state.", "The gap in r²SCAN+rVV10 is typically 20 to 30% too narrow, by our tests."], "structure": {"cell": {"a": 16.322, "b": 6.923, "c": 13.354, "beta": 125.59}, "sites": [["Sn", "4a", 0, 0.043, 0], ["Sn", "4a", 0.0267, 0.4002, 0.2954], ["Sn", "4a", 0.1804, 0.1948, 0.8034], ["Sn", "4a", 0.3247, 0.3132, 0.1936], ["Ge", "4a", 0.2692, 0.2077, 0.5893], ["S", "4a", 0.0296, 0.223, 0.845], ["S", "4a", 0.1093, 0.2663, 0.5205], ["S", "4a", 0.1441, 0.1423, 0.2146], ["S", "4a", 0.3124, 0.4559, 0.5287], ["S", "4a", 0.3078, 0.0609, 0.0319], ["S", "4a", 0.3632, 0.1766, 0.7916]], "relaxed_in": "r²SCAN+rVV10", "starting_structure": "a calculated one from the Alexandria database"}, "values": {"filled_shells": {"Sn 5s": {"electrons_per_atom": 1.8, "centre_eV": -5.45, "lower_mark_eV": -9.3, "upper_mark_eV": -0.7}, "Sn 5p": {"electrons_per_atom": 1.7, "centre_eV": null, "lower_mark_eV": null, "upper_mark_eV": -0.9}, "Ge 4s": {"electrons_per_atom": 1.2, "centre_eV": -10.91, "lower_mark_eV": -15.0, "upper_mark_eV": -6.8}, "Ge 4p": {"electrons_per_atom": 2.2, "centre_eV": null, "lower_mark_eV": null, "upper_mark_eV": -3.3}, "S 3p": {"electrons_per_atom": 4.6, "centre_eV": -3.03, "lower_mark_eV": -6.4, "upper_mark_eV": -1.0}}, "shares_within_0.3_eV_of_the_valence_band_top_percent": {"S 3p": 58, "Sn 5s": 23, "Sn 5p": 15, "Ge 4p": 1, "the rest": 3}, "shares_within_0.3_eV_of_the_conduction_band_bottom_percent": {"Sn 5p": 49, "S 3p": 22, "Ge 4s": 11, "Ge 4p": 3, "Sn 5s": 2, "the rest": 14}, "shares_of_the_highest_filled_state_percent": {"S 3p": 56, "Sn 5s": 24, "Sn 5p": 16, "the rest": 3}, "shares_of_the_lowest_empty_state_percent": {"Sn 5p": 44, "S 3p": 23, "Ge 4s": 15, "Ge 4p": 2, "Sn 5s": 2, "the rest": 15}}, "ground_state": {"method": "r²SCAN+rVV10", "program": "our DFT code", "energy_above_hull_meV_per_atom": 110, "magnetic_order": "none"}, "notes_on_the_results": {"notes": ["Part of Sn 5p lies far down, among the s bands, which pull its lower mark down to −12.4 eV, and can pull its centre too, which comes out at −3.98 eV, so neither is given as a value.", "Part of Ge 4p lies far down, among the s bands, which pull its lower mark down to −13.6 eV, and can pull its centre too, which comes out at −7.22 eV, so neither is given as a value."]}, "run_times": {"this_property": ["Our DFT code, r²SCAN+rVV10 single point with density of states (22 atoms, 4×4×4 k-mesh, 9×9×9 k-mesh for the density of states): 3.6 min on 16 vCPUs (AMD EPYC)."]}}